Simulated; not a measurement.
{"formula": "Rb2HfS3", "space_group": "Cmcm", "property": "electric field gradients and quadrupole couplings", "method": {"name": "r²SCAN+rVV10", "program": "dft", "known_error": "In our tests on 74 crystals, 83 quadrupole couplings of various elements lay typically 10% from the measured ones, and within 25% four times in five, though small ones can be far off."}, "notes": ["The gradients are for atoms at rest. Vzz is the tensor's principal value of largest size. A coupling is the size of eQVzz/h, for the isotope's tabulated quadrupole moment Q (Stone, IAEA, INDC(NDS)-0833, 2021). A site's number counts its element's sites in the structure's order.", "Spin–orbit coupling is left out, which can move the gradients at and beside Hf. In our tests it moved some heavy elements' by next to nothing, and Bi's in Bi₂Se₃ by over half.", "The remaining notes are on the crystal's structure and ground state.", "The gap in r²SCAN+rVV10 is typically 20 to 30% too narrow, by our tests."], "caution": "Some of these results are doubtful; see the notes after them.", "structure": {"cell": {"a": 12.133, "b": 8.772, "c": 6.77}, "sites": [["Rb", "8g", 0.1564, 0.1626, 0.25], ["Hf", "4c", 0, 0.5841, 0.25], ["S", "4c", 0, 0.8501, 0.25], ["S", "8e", 0.3602, 0, 0]], "relaxed_in": "r²SCAN+rVV10", "starting_structure": "a calculated one from the Alexandria database"}, "values": {"sites": {"Rb": {"Vzz_1e21_V_per_m2": -3.37, "asymmetry": 0.81, "Vzz_axis": "along b", "isotope": "87Rb", "quadrupole_coupling_size_MHz": 10.9, "highest_NQR_line_MHz": 6.0}, "Hf": {"Vzz_1e21_V_per_m2": 8.83, "asymmetry": 0.66, "isotope": "177Hf", "quadrupole_coupling_size_MHz": 720, "highest_NQR_line_MHz": 147}, "S1": {"Vzz_1e21_V_per_m2": -2.1, "asymmetry": 0.21, "isotope": "33S", "quadrupole_coupling_size_MHz": 3.53, "highest_NQR_line_MHz": 1.78}, "S2": {"Vzz_1e21_V_per_m2": -0.54, "asymmetry": 0.6, "isotope": "33S", "quadrupole_coupling_size_MHz": 0.905, "highest_NQR_line_MHz": 0.479}}}, "ground_state": {"method": "r²SCAN+rVV10", "program": "dft", "energy_above_hull_meV_per_atom": 0, "magnetic_order": "none"}, "notes_on_the_results": {"notes": ["Where the asymmetry is near 1, Vzz's sign and axis say little.", "The remaining notes are on the crystal's structure and ground state.", "The crystal's relaxation began in space group C2/c with 12 atoms in the primitive cell, and ended within 0.03 Å of the higher symmetry of space group Cmcm."]}, "run_times": {"this_property": ["r²SCAN+rVV10 single point with electric field gradients (12 atoms, 120 k-points): 8 s on 16 vCPUs (AMD EPYC)."]}}